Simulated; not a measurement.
{"formula": "Ba2Cu2CoO2S2", "space_group": "I4/mmm", "property": "effective masses", "method": {"name": "r²SCAN without spin–orbit coupling or phonons, as the bare bands' conductivity masses, averaged over each edge's carriers at 300 K", "program": "The DFT code and BoltzTraP2 26.3.1", "known_error": "We have no test on magnets or on bands as narrow as its electrons', whose masses depend strongly on the functional, and whose real carriers often hop as small polarons."}, "notes": ["A carrier's mass is the harmonic mean over directions.", "The distance to the next band is the least at one k-point, among the states within 0.1 eV of the edge.", "The masses are averaged over magnetic domains.", "The moments are held in their order, which a real crystal may have lost at 300 K. Another order, even of nearly the same energy, can halve or double a heavy mass.", "The remaining notes are on the crystal's structure and ground state.", "r²SCAN can choose the wrong magnetic order, or give one to a crystal that really has none.", "r²SCAN puts the magnetic metals Cr, Fe and Co too low in energy beside many of their compounds, so this crystal's energy above the hull may be too high."], "caution": "Some of these results are doubtful; see the notes after them.", "values": {"electron_mass_mₑ": 4.4, "electron_masses_by_direction_mₑ": {"in the ab plane": 4.3, "along c": 4.8}, "electron_density_of_states_mass_mₑ": 2.9, "effective_density_of_conduction_states_at_300_K_per_cm3": 1.3e+20, "distance_to_the_next_conduction_band_of_its_spin_eV": 0.19, "hole_mass_mₑ": 1.5, "hole_masses_by_direction_mₑ": {"in the ab plane": 1.0, "along c": 26}, "hole_density_of_states_mass_mₑ": 2.2, "effective_density_of_valence_states_at_300_K_per_cm3": 8.1e+19, "distance_to_the_next_valence_band_of_its_spin_eV": 0.01}, "structure": {"cell": {"a": 4.006, "c": 19.366}, "sites": [["Ba", "4e", 0, 0, 0.4036], ["Cu", "4d", 0, 0.5, 0.25], ["Co", "2a", 0, 0, 0], ["O", "4c", 0, 0.5, 0], ["S", "4e", 0, 0, 0.1812]], "relaxed_in": "r²SCAN", "starting_structure": "a calculated one from the Materials Project"}, "ground_state": {"method": "r²SCAN", "program": "dft", "energy_above_hull_meV_per_atom": 90, "magnetic_order": "antiferromagnetic"}, "notes_on_the_results": {"notes": ["The gap of these bands, 0.93 eV, is well under HSE06's, 2.36, but HSE06 can overstate the gaps of such compounds, so either may be the nearer.", "The magnetic cell is twice as large as the crystal's primitive cell. That folds the bands, so the next band can be the same one, brought from another wavevector.", "The remaining notes are on the crystal's structure and ground state.", "In its magnetic order, a distortion strains the crystal by up to 0.9%, which is averaged out in the structure that is given.", "Without a U, the gap in r²SCAN of a compound with moments on an open d shell can be several times too narrow."]}, "run_times": {"this_property": ["r²SCAN single point with band energies, 5 runs (18 atoms, 128 k-points, spin-polarised): from 30 s (bands at 42 k-points) to 76 s (bands at 320 k-points) on 16 vCPUs (AMD EPYC), summing to 4.2 min.", "BoltzTraP2, band interpolation and Boltzmann transport (18 atoms, 12 bands, 429 irreducible k-points): 7 s on 4 vCPUs (AMD EPYC).", "Together these used 67 vCPU-minutes."]}}